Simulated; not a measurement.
{"formula": "Ca2InAlS5", "space_group": "Cmc2_1", "property": "Seebeck coefficient against doping and temperature", "of": {"carriers": "electrons"}, "method": {"name": "Boltzmann equation at a constant relaxation time, on HSE06's bands with spin–orbit coupling, as our own script fitted them to its levels and r²SCAN's", "program": "The DFT code and BoltzTraP2 26.3.1", "known_error": "In our only tests with gaps over 1 eV in r²SCAN, on three oxides and TiCoSb, whose gaps reach 2.2 eV, it fell short of all 14 measured coefficients, typically by a third. Our checks add no k-points between the lines that a note describes, so a value can occasionally be off by several times what they show, above all where many bands cross near an edge, as in a supercell."}, "notes": ["Each mass is that of one parabolic band with as many electrons and the same conductivity or Seebeck coefficient.", "The values without an axis are for grains of all orientations side by side.", "While one sign of carrier conducts, the coefficient depends on how the relaxation time changes with energy, and not on its length. The second set of values has scattering in proportion to the density of states, which in doped crystals missed measurements by more, nearly always falling short, and sometimes had the wrong sign.", "The highest power factor is sought among the dopings of 10¹⁷ to 10²¹ per cm³ that give the coefficient the carriers' own sign, and leave the Fermi level within 0.5 eV of the gap.", "Doping only moves the Fermi level in the static crystal's bands, which is crude at 10²¹ per cm³. Phonon drag and polarons are left out, and whether the crystal can be so doped or so heated isn't calculated.", "The remaining notes are on the crystal's structure and ground state.", "The gap in r²SCAN is typically 20 to 30% too narrow, by our tests."], "structure": {"cell": {"a": 3.785, "b": 17.015, "c": 12.076}, "sites": [["Ca", "4a", 0, 0.106, 0], ["Ca", "4a", 0, 0.1275, 0.3491], ["In", "4a", 0, 0.2147, 0.634], ["Al", "4a", 0, 0.4409, 0.2347], ["S", "4a", 0, 0.045, 0.6301], ["S", "4a", 0, 0.2824, 0.987], ["S", "4a", 0, 0.3127, 0.284], ["S", "4a", 0, 0.3609, 0.6675], ["S", "4a", 0, 0.4981, 0.8955]], "relaxed_in": "r²SCAN", "starting_structure": "a calculated one from the Alexandria database"}, "values": {"net_doping_per_cm3": [1e+18, 1e+19, 1e+20, 1e+21], "seebeck_coefficient_microvolt_per_K": {"300 K": [-569, -371, -179, -41], "600 K": [-642, -444, -248, -85], "900 K": [-689, -491, -294, -118]}, "seebeck_coefficient_with_scattering_by_density_of_states_microvolt_per_K": {"300 K": [-534, -338, -158, -11], "600 K": [-611, -413, -217, -39], "900 K": [-650, -451, -254, -72]}, "seebeck_coefficient_by_axis_microvolt_per_K": {"a": {"300 K": [-565, -368, -179, -58], "600 K": [-654, -456, -263, -115], "900 K": [-716, -518, -323, -152]}, "b": {"300 K": [-575, -376, -181, -28], "600 K": [-636, -438, -240, -62], "900 K": [-673, -475, -277, -90]}, "c": {"300 K": [-568, -370, -177, -33], "600 K": [-634, -436, -239, -61], "900 K": [-670, -472, -274, -85]}}, "conductivity_over_relaxation_time_1e18_per_ohm_m_s": {"300 K": [0.037, 0.37, 3.6, 30], "600 K": [0.034, 0.34, 3.4, 29], "900 K": [0.032, 0.32, 3.1, 27]}, "conductivity_over_relaxation_time_by_axis_1e18_per_ohm_m_s": {"a": {"300 K": [0.039, 0.39, 3.7, 35], "600 K": [0.037, 0.37, 3.6, 37], "900 K": [0.037, 0.37, 3.7, 39]}, "b": {"300 K": [0.03, 0.3, 3.0, 22], "600 K": [0.028, 0.28, 2.7, 21], "900 K": [0.024, 0.24, 2.4, 18]}, "c": {"300 K": [0.043, 0.43, 4.2, 32], "600 K": [0.039, 0.39, 3.8, 28], "900 K": [0.033, 0.33, 3.3, 25]}}, "fermi_level_above_the_conduction_band_bottom_eV": {"300 K": [-0.11, -0.04, 0.03, 0.21], "600 K": [-0.27, -0.15, -0.02, 0.2], "900 K": [-0.44, -0.27, -0.08, 0.17]}, "conductivity_mass_in_electron_masses": {"300 K": [0.75, 0.76, 0.77, 0.95], "600 K": [0.82, 0.82, 0.83, 0.98], "900 K": [0.89, 0.89, 0.91, 1.0]}, "seebeck_mass_in_electron_masses": {"300 K": [1.8, 1.8, 1.7, 1.4], "600 K": [1.6, 1.6, 1.5, 1.5], "900 K": [1.5, 1.5, 1.5, 1.5]}, "highest_power_factor_over_relaxation_time_1e10_W_per_m_K2_s": {"300 K": 12, "600 K": 25, "900 K": 40}, "doping_at_that_power_factor_per_cm3": {"300 K": 1e+20, "600 K": 3e+20, "900 K": 6e+20}, "seebeck_coefficient_at_that_power_factor_microvolt_per_K": {"300 K": -163, "600 K": -161, "900 K": -157}, "gap_of_these_bands_eV": 3.05}, "ground_state": {"method": "r²SCAN", "program": "dft", "energy_above_hull_meV_per_atom": 37, "magnetic_order": "none"}, "notes_on_the_results": {"notes": ["The bands are r²SCAN's, corrected by a fit to HSE06's own levels at 48 k-points. Near the edges the fit misses a point that is left out of it by about 9 meV, on average.", "The bands have a gap of 3.05 eV, against a gap of 2.50 eV in r²SCAN with spin–orbit coupling.", "The sums count the calculated bands' states within 1.2 eV of the band edges, with BoltzTraP2's limit on the Fermi function's argument (fd._FD_XMAX) set to 60. For the second set, our script finds the mean squared velocity at each energy in bins of 0.005 meV, on up to eight randomly shifted k-meshes.", "BoltzTraP2 interpolated the bands from 693 k-points that symmetry leaves distinct, and misses further points near the edges by about 1 meV. The crystal's lattice planes lie up to 12.1 Å apart, so each k-point near a band edge was put on a line of 12 across the zone, at right angles to those planes. As a check, the sums were repeated with lines of half as many, and with a Fourier series that is smoother from one line to the next, each time with other random shifts. That changes the given tables of Seebeck coefficients and conductivities by 2% or less, with a coefficient's size taken as at least 86 μV/K and at most 500."]}, "run_times": {"this_property": ["r²SCAN+SOC single point with band energies, 7 runs (18 atoms, 24 k-points): from 27 s (bands at 6 k-points) to 2.0 min (bands at 97 k-points) on 16 vCPUs (Intel Xeon), summing to 9.6 min.", "Gaussian-process model of a hybrid's correction to the bands, 4 runs: 1 to 3 s each on 4 vCPUs (AMD EPYC), summing to 9 s.", "HSE06+SOC single point with band energies, 3 runs (18 atoms, 10 k-points, light settings): from 2.3 min (bands at 12 k-points) to 11 min (bands at 18 k-points) on 16 vCPUs, summing to 20 min.", "r²SCAN+SOC single point with band energies, 4 runs (18 atoms, 24 k-points, bands at 102 k-points): 3.3 to 5.4 min each on 16 vCPUs (Intel Xeon), summing to 17 min.", "BoltzTraP2, band interpolation and Boltzmann transport, 3 runs (18 atoms, 34 bands): from 25 s to 37 s (both of those: 693 irreducible k-points) on 4 vCPUs (AMD EPYC), summing to 92 s.", "Together these used 12 vCPU-hours."]}}